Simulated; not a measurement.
{"formula": "CsCu2Br2Cl", "space_group": "Cmcm", "property": "effective masses", "method": {"name": "r²SCAN+rVV10 without spin–orbit coupling or phonons, as the bare bands' conductivity masses, averaged over each edge's carriers at 300 K", "program": "The DFT code and BoltzTraP2 26.3.1"}, "notes": ["A carrier's mass is the harmonic mean over directions.", "The distance to the next band is the least at one k-point, among the states within 0.1 eV of the edge.", "A density-of-states mass gives the effective density of states at 300 K, and can lie under the conductivity mass where a band isn't parabolic.", "The remaining notes are on the crystal's structure and ground state.", "r²SCAN binds monovalent Cu in halides too weakly against divalent Cu and the metal, by 0.3 to 0.5 eV for each Cu atom in our tests against measurement. So it makes the real CuCl, CuBr and CuI unstable, and halides with less Cu too stable.", "r²SCAN+rVV10 puts Cu's and Ag's filled d levels too high, so such a compound's gap is typically 1 to 2 eV too narrow, and can close."], "caution": "Some of these results are doubtful; see the notes after them.", "values": {"electron_mass_mₑ": 0.39, "electron_masses_by_direction_mₑ": {"along a": 0.36, "along b": 0.4, "along c": 0.4}, "electron_density_of_states_mass_mₑ": 0.38, "effective_density_of_conduction_states_at_300_K_per_cm3": 5.8e+18, "conduction_bottom_at": "Γ", "distance_to_the_next_conduction_band_eV": 1.71, "hole_mass_mₑ": 5.0, "hole_masses_by_direction_mₑ": {"along a": 4.1, "along b": 5.0, "along c": 6.4}, "hole_density_of_states_mass_mₑ": 4.2, "effective_density_of_valence_states_at_300_K_per_cm3": 2.2e+20, "valence_top_at": "Γ", "distance_to_the_next_valence_band_eV": 0.1}, "structure": {"cell": {"a": 9.703, "b": 11.875, "c": 5.582}, "sites": [["Cs", "4c", 0, 0.1705, 0.25], ["Cu", "8e", 0.3648, 0, 0], ["Br", "8g", 0.2232, 0.8782, 0.25], ["Cl", "4c", 0, 0.6224, 0.25]], "relaxed_in": "r²SCAN+rVV10", "starting_structure": "a calculated one from the Open Quantum Materials Database"}, "ground_state": {"method": "r²SCAN+rVV10", "program": "dft", "energy_above_hull_meV_per_atom": 21, "magnetic_order": "none"}, "notes_on_the_results": {"notes": ["The gap of these bands, 1.95 eV, is well under HSE06's with spin–orbit coupling, 3.26, so their edges may be other states than the real ones, or have other shapes."], "on_the_method": {"known_error": "We have no test on bands as narrow as its holes', whose masses depend strongly on the functional, and whose real carriers often hop as small polarons."}}, "run_times": {"this_property": ["r²SCAN+rVV10 single point with band energies, 5 runs (12 atoms, 32 k-points): from 9 s (bands at 39 k-points) to 24 s (bands at 320 k-points) on 16 vCPUs (Intel Xeon), summing to 84 s.", "r²SCAN+rVV10 single point with band energies (12 atoms, 32 k-points, bands at 29 k-points): 20 s on 4 vCPUs (Intel Xeon).", "BoltzTraP2, band interpolation and Boltzmann transport (12 atoms, 9 bands, 276 irreducible k-points): 10 s on 4 vCPUs (AMD EPYC).", "Together these used 24 vCPU-minutes."]}}